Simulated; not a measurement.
{"formula": "AuIn2", "space_group": "Fm-3m", "property": "vacancy", "of": {"defect": "In vacancy", "charge": 0}, "method": {"name": "r²SCAN supercell, relaxed in a fixed cell", "program": "dft", "known_error": "In 25 pure metals the vacancy's energy was 0.3 eV from the measured one on average and up to 1.1 eV off; no alloy or metallic compound was checked, and of magnetic compounds only two oxides, whose O vacancies were 0.3 and 0.9 eV too high."}, "notes": ["It is in a supercell of 48 atoms that repeats every 11.4 Å.", "Its cell was run without spin, so no moment was looked for.", "In the compound the chemical potential of In is at most its element's, and wherever it is lower, the vacancy costs less by as much.", "The values leave out spin–orbit coupling."], "values": {"formation_energy_with_its_atom_put_in_its_element_eV": 0.94, "the_same_with_no_atom_moved_eV": 1.21, "element_as": "tetragonal In (space group I4/mmm)", "change_of_net_moment_muB": null}, "structure": {"cell": {"a": 6.571}, "sites": [["Au", "4a", 0, 0, 0], ["In", "8c", 0.25, 0.25, 0.25]], "relaxed_in": "r²SCAN", "starting_structure": "a measured one from the Crystallography Open Database"}, "ground_state": {"method": "r²SCAN", "program": "dft", "energy_above_hull_meV_per_atom": 0, "magnetic_order": "none"}, "notes_on_the_results": {"notes": ["Relaxing moves the nearest atoms: 4 Au by 0.10 Å outwards on average; 6 In by 0.18 Å inwards on average.", "A learned potential (PET-OMat) gave DFT its first guess, and found no other low minimum by pushing the atoms around this vacancy."]}, "run_times": {"this_property": ["The learned potential PET-OMat, relaxations of a supercell with a vacancy (47 atoms, 1 defect position): 28 s on 16 vCPUs (Intel Xeon).", "r²SCAN relaxation in a fixed cell, 2 runs (3×3×3 k-mesh): 57 s (47 atoms, 3 steps) and 5.3 min (48 atoms, 4 steps) on 16 vCPUs.", "r²SCAN single point, 3 runs: from 4 s (3 atoms, 432 k-points) to 1.8 min (47 atoms, 3×3×3 k-mesh) on 4 vCPUs (Intel Xeon), summing to 1.9 min.", "r²SCAN single point (47 atoms, 5×5×5 k-mesh): 83 s on 16 vCPUs (AMD EPYC).", "Together these used 2.3 vCPU-hours.", "Its runs, timed or not, include those on the perfect crystal, but not any shared ones behind its element's energy."]}}